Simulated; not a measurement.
{"formula": "VCo3Zn2", "space_group": "Cmmm", "property": "magnetic ground state among collinear orders", "method": {"name": "r²SCAN", "program": "dft", "known_error": "On metals of V to Ni other than oxides and halides in our tests, it told rightly whether a magnet has a net moment or is an antiferromagnet in 82 of 96, made strong magnets' net moments 14% too large on average, and gave moments to 13 of 22 that have no magnetic order. Its competing phases and elements may have used any of our builds. Put on one zero, their energies agreed within 0.13 meV per atom in nine of ten, but about one magnetic run in fifty ended in another state."}, "notes": ["The moments are spins alone, and a site's is that within a sphere whose radius is about 0.4 of its atom's shortest bond.", "A label such as Co1 counts that element's sites, in the structure's order.", "r²SCAN puts the magnetic metals Cr, Fe and Co too low in energy beside many of their compounds, so one that has been made can seem unstable, most of all where that element is among its competing phases.", "Plain r²SCAN's moments in the antiferromagnetic metals that we tested were about right where the measured ones are large, but 1 to 2 μB too high where those are about 2 μB or less. Plain r²SCAN also gives moments, small or large, to many metals that have no magnetic order."], "caution": "Some of these results are doubtful; see the notes after them.", "structure": {"cell": {"a": 4.086, "b": 12.275, "c": 5.594}, "sites": [["V", "4i", 0, 0.1607, 0], ["Co", "4k", 0, 0, 0.2478], ["Co", "8n", 0, 0.3284, 0.2381], ["Zn", "2b", 0.5, 0, 0], ["Zn", "2c", 0.5, 0, 0.5], ["Zn", "4j", 0, 0.1668, 0.5]], "relaxed_in": "r²SCAN", "starting_structure": "a calculated one from the Alexandria database"}, "values": {"magnetic_order": "antiferromagnetic", "kind_of_order_is_decided_in_this_method": true, "net_moment_μB_per_formula_unit": 0.0, "site_moments_μB": {"Co1": [1.21, -1.21], "Co2": [1.22, -1.22]}, "list_of_orders": [{"order": "the ground state's order (spins opposed in all of the Co2–Co2 pairs at 2.66 Å and none at 2.81 Å)", "energy_meV_per_magnetic_atom": -100}, {"order": "spins opposed in all of the Co2–Co2 pairs at 2.66 Å and all at 2.81 Å", "energy_meV_per_magnetic_atom": -51}, {"order": "spins opposed in all of the Co1–V pairs at 2.41 Å, 2/3 of the Co2–V pairs at 2.45 Å, none of the Co2–Co2 pairs at 2.66 Å and all at 2.81 Å (0.3 μB on only half of the V)", "energy_meV_per_magnetic_atom": -9.3}, {"order": "Co opposed to V (spins opposed in all of the Co1–V pairs at 2.41 Å, all of the Co2–V pairs at 2.45 Å, none of the Co2–Co2 pairs at 2.66 Å and none at 2.81 Å) (0.4 μB on V and 0.7 μB on Co)", "energy_meV_per_magnetic_atom": 0}]}, "ground_state": {"method": "r²SCAN", "program": "dft", "energy_above_hull_meV_per_atom": 34}, "notes_on_the_results": {"notes": ["By their coarse meshes of k-points, the list's energies can be several meV off.", "Spins are opposed in all of the Co2–Co2 pairs at 2.66 Å and in all of the Co1–Co1 pairs at 2.77 Å. The spins form alternating (001) layers, 2.7 to 2.9 Å apart.", "This is the lowest state found from 41 collinear starts. The list's distances and energies, per Co, are from rougher runs with fewer k-points, on one structure close to the final one. With the two compared states relaxed and with the full k-points, this state lies 68 meV per Co below the state that parallel spins led to. Some spins of a parallel start turned over by themselves, so there is no relaxed parallel state to compare with. The list leaves out further states, from −4.4 up."]}}